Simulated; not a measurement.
{"series": "A free film of monoclinic (P2₁/c) ZrO2 with (100) faces, 6 layers of cations thick, bare", "what_changes": "the strain", "about": "These values are gathered from the members' own records, and the series may have further members that aren't given here. A pair of members is compared in the methods that have both. The methods disagree on it if two put it in opposite orders, each by more than any stated margin, and it's otherwise too close to tell if one is within that margin. Signs are counted likewise. A percentage is null where the mean size is within the margin. Agreement between methods doesn't show that they're right.", "quantities": [{"quantity": "the mean surface energy of its two faces, in J/m²", "methods_and_checks": ["Single points, in VASP unless another code is named, on r²SCAN+rVV10 structures that the learned potential PET-MAD searched, at 0 K with static nuclei. One-shot HSE06 is HSE06's energy and levels on r²SCAN+rVV10's orbitals, without self-consistency. r²SCAN+rVV10's bare surface energies, as means over Wulff shapes, against 17 measured on oxides, nearly all by calorimetry on powders: 28% off on average (our mark is 25%), and 7 are too large in size; the changes between them are 79% off (mark 50%), and 37 of 49 go the right way. This missed our marks. The measurements disagree too: monoclinic ZrO2 has 3.45 J/m² by its heat of solution (Radha et al., 2009), and 1.93 by that of adsorbing water (Drazin and Castro, 2015). r²SCAN+rVV10's shifts of the outer atoms, against 18 from diffraction on TiO2, Al2O3, MgO and ZnO: 64% off on average (our mark is 40%), and 12 are too large in size; 16 of 18 have the right sign. This missed our marks. A search with twice the effort, from another seed, found a lower form, by over 0.02 J/m², in 0 of 40 bare films that keep their phase. The largest gain was 0.00 J/m², or 0% of their mean surface energy. The records give the forms so found, but a film with no such start may have missed as much."], "members": [{"member": "at -3% biaxial strain", "r²SCAN+rVV10": 2.061, "r²SCAN": 1.827, "PBEsol": 1.694, "LDA": 1.926, "one-shot HSE06": 1.716, "HSE06": 1.712}, {"member": "at -1.5% biaxial strain", "r²SCAN+rVV10": 2.007, "r²SCAN": 1.78, "PBEsol": 1.647, "LDA": 1.874, "one-shot HSE06": 1.673, "HSE06": 1.67}, {"member": "at its crystal's own lattice", "r²SCAN+rVV10": 1.951, "r²SCAN": 1.731, "PBEsol": 1.597, "LDA": 1.818, "one-shot HSE06": 1.627, "HSE06": 1.624}, {"member": "at +1.5% biaxial strain", "r²SCAN+rVV10": 1.892, "r²SCAN": 1.678, "PBEsol": 1.546, "LDA": 1.76, "one-shot HSE06": 1.574, "HSE06": 1.572}, {"member": "at +3% biaxial strain", "r²SCAN+rVV10": 1.828, "r²SCAN": 1.618, "PBEsol": 1.489, "LDA": 1.698, "one-shot HSE06": 1.513, "HSE06": 1.511}, {"member": "with its lattice free", "r²SCAN+rVV10": 1.947, "r²SCAN": 1.725, "PBEsol": 1.594, "LDA": 1.817, "one-shot HSE06": 1.618, "HSE06": 1.616}], "agreement": {"margin": 0.02, "all methods": {"on_each_member's_sign": {"agree": 6, "disagree": 0}, "on_each_pair's_order": {"agree": 14, "disagree": 0, "too_close_to_tell": 1}}, "r²SCAN against r²SCAN+rVV10": {"on_each_member's_sign": {"agree": 6, "disagree": 0}, "on_each_pair's_order": {"agree": 14, "disagree": 0, "too_close_to_tell": 1}, "mean_difference": -0.221, "mean_absolute_difference_as_percent_of_the_mean_size": 11.4, "mean_absolute_difference_in_changes_between_members_as_percent_of_their_mean_size": 10.6}, "PBEsol against r²SCAN+rVV10": {"on_each_member's_sign": {"agree": 6, "disagree": 0}, "on_each_pair's_order": {"agree": 14, "disagree": 0, "too_close_to_tell": 1}, "mean_difference": -0.353, "mean_absolute_difference_as_percent_of_the_mean_size": 18.1, "mean_absolute_difference_in_changes_between_members_as_percent_of_their_mean_size": 12.1}, "LDA against r²SCAN+rVV10": {"on_each_member's_sign": {"agree": 6, "disagree": 0}, "on_each_pair's_order": {"agree": 14, "disagree": 0, "too_close_to_tell": 1}, "mean_difference": -0.132, "mean_absolute_difference_as_percent_of_the_mean_size": 6.8, "mean_absolute_difference_in_changes_between_members_as_percent_of_their_mean_size": 2.3}, "one-shot HSE06 against r²SCAN+rVV10": {"on_each_member's_sign": {"agree": 6, "disagree": 0}, "on_each_pair's_order": {"agree": 14, "disagree": 0, "too_close_to_tell": 1}, "mean_difference": -0.328, "mean_absolute_difference_as_percent_of_the_mean_size": 16.8, "mean_absolute_difference_in_changes_between_members_as_percent_of_their_mean_size": 13.4}, "HSE06 against r²SCAN+rVV10": {"on_each_member's_sign": {"agree": 6, "disagree": 0}, "on_each_pair's_order": {"agree": 14, "disagree": 0, "too_close_to_tell": 1}, "mean_difference": -0.33, "mean_absolute_difference_as_percent_of_the_mean_size": 17.0, "mean_absolute_difference_in_changes_between_members_as_percent_of_their_mean_size": 14.2}}}, {"quantity": "the film's energy over the compound's usual crystal, in meV per cation", "methods_and_checks": ["Single points, in VASP unless another code is named, on r²SCAN+rVV10 structures that the learned potential PET-MAD searched, at 0 K with static nuclei. One-shot HSE06 is HSE06's energy and levels on r²SCAN+rVV10's orbitals, without self-consistency. r²SCAN+rVV10's bare surface energies, as means over Wulff shapes, against 17 measured on oxides, nearly all by calorimetry on powders: 28% off on average (our mark is 25%), and 7 are too large in size; the changes between them are 79% off (mark 50%), and 37 of 49 go the right way. This missed our marks. The measurements disagree too: monoclinic ZrO2 has 3.45 J/m² by its heat of solution (Radha et al., 2009), and 1.93 by that of adsorbing water (Drazin and Castro, 2015). r²SCAN+rVV10's shifts of the outer atoms, against 18 from diffraction on TiO2, Al2O3, MgO and ZnO: 64% off on average (our mark is 40%), and 12 are too large in size; 16 of 18 have the right sign. This missed our marks. A search with twice the effort, from another seed, found a lower form, by over 0.02 J/m², in 0 of 40 bare films that keep their phase. The largest gain was 0.00 J/m², or 0% of their mean surface energy. The records give the forms so found, but a film with no such start may have missed as much."], "members": [{"member": "at -3% biaxial strain", "r²SCAN+rVV10": 630.3, "r²SCAN": 580.9, "PBEsol": 522.1, "LDA": 552.0, "one-shot HSE06": 538.4, "HSE06": 537.7}, {"member": "at -1.5% biaxial strain", "r²SCAN+rVV10": 579.6, "r²SCAN": 522.7, "PBEsol": 474.3, "LDA": 520.5, "one-shot HSE06": 485.0, "HSE06": 484.4}, {"member": "at its crystal's own lattice", "r²SCAN+rVV10": 562.1, "r²SCAN": 498.7, "PBEsol": 460.1, "LDA": 523.7, "one-shot HSE06": 468.5, "HSE06": 468.0}, {"member": "at +1.5% biaxial strain", "r²SCAN+rVV10": 579.5, "r²SCAN": 510.4, "PBEsol": 480.6, "LDA": 562.2, "one-shot HSE06": 489.0, "HSE06": 488.2}, {"member": "at +3% biaxial strain", "r²SCAN+rVV10": 629.6, "r²SCAN": 554.5, "PBEsol": 532.1, "LDA": 632.1, "one-shot HSE06": 541.5, "HSE06": 540.6}, {"member": "with its lattice free", "r²SCAN+rVV10": 560.9, "r²SCAN": 496.8, "PBEsol": 459.1, "LDA": 523.3, "one-shot HSE06": 466.1, "HSE06": 465.5}], "agreement": {"margin": 3.0, "all methods": {"on_each_member's_sign": {"agree": 6, "disagree": 0}, "on_each_pair's_order": {"agree": 9, "disagree": 4, "too_close_to_tell": 2}}, "r²SCAN against r²SCAN+rVV10": {"on_each_member's_sign": {"agree": 6, "disagree": 0}, "on_each_pair's_order": {"agree": 12, "disagree": 0, "too_close_to_tell": 3}, "mean_difference": -63.0, "mean_absolute_difference_as_percent_of_the_mean_size": 10.7, "mean_absolute_difference_in_changes_between_members_as_percent_of_their_mean_size": 30.2}, "PBEsol against r²SCAN+rVV10": {"on_each_member's_sign": {"agree": 6, "disagree": 0}, "on_each_pair's_order": {"agree": 12, "disagree": 0, "too_close_to_tell": 3}, "mean_difference": -102.0, "mean_absolute_difference_as_percent_of_the_mean_size": 17.3, "mean_absolute_difference_in_changes_between_members_as_percent_of_their_mean_size": 13.3}, "LDA against r²SCAN+rVV10": {"on_each_member's_sign": {"agree": 6, "disagree": 0}, "on_each_pair's_order": {"agree": 9, "disagree": 2, "too_close_to_tell": 4}, "mean_difference": -38.0, "mean_absolute_difference_as_percent_of_the_mean_size": 6.6, "mean_absolute_difference_in_changes_between_members_as_percent_of_their_mean_size": 96.5}, "one-shot HSE06 against r²SCAN+rVV10": {"on_each_member's_sign": {"agree": 6, "disagree": 0}, "on_each_pair's_order": {"agree": 12, "disagree": 0, "too_close_to_tell": 3}, "mean_difference": -92.2, "mean_absolute_difference_as_percent_of_the_mean_size": 15.6, "mean_absolute_difference_in_changes_between_members_as_percent_of_their_mean_size": 8.6}, "HSE06 against r²SCAN+rVV10": {"on_each_member's_sign": {"agree": 6, "disagree": 0}, "on_each_pair's_order": {"agree": 12, "disagree": 0, "too_close_to_tell": 3}, "mean_difference": -92.9, "mean_absolute_difference_as_percent_of_the_mean_size": 15.7, "mean_absolute_difference_in_changes_between_members_as_percent_of_their_mean_size": 8.2}}}, {"quantity": "the film's gap, in eV", "methods_and_checks": ["Single points, in VASP unless another code is named, on r²SCAN+rVV10 structures that the learned potential PET-MAD searched, at 0 K with static nuclei. One-shot HSE06 is HSE06's energy and levels on r²SCAN+rVV10's orbitals, without self-consistency. The crystals' ionisation energies in HSE06, one-shot or self-consistent, against 9 from photoemission on oxides and GaN: 7% off on average (our mark is 10%), and 3 are too large in size; the changes between them are 71% off (mark 50%), and 24 of 27 go the right way. This missed our marks. A search with twice the effort, from another seed, found a lower form, by over 0.02 J/m², in 0 of 40 bare films that keep their phase. The largest gain was 0.00 J/m², or 0% of their mean surface energy. The records give the forms so found, but a film with no such start may have missed as much. One-shot gaps are wider than self-consistent ones by 10% in TiO2, 32% in CeO2, and within 5% of them in our other compounds that had both."], "members": [{"member": "at -3% biaxial strain", "r²SCAN+rVV10": 4.28, "one-shot HSE06": 5.43, "HSE06": 5.34}, {"member": "at -1.5% biaxial strain", "r²SCAN+rVV10": 4.09, "one-shot HSE06": 5.26, "HSE06": 5.15}, {"member": "at its crystal's own lattice", "r²SCAN+rVV10": 3.94, "one-shot HSE06": 5.1, "HSE06": 4.99}, {"member": "at +1.5% biaxial strain", "r²SCAN+rVV10": 3.88, "one-shot HSE06": 5.04, "HSE06": 4.92}, {"member": "at +3% biaxial strain", "r²SCAN+rVV10": 3.87, "one-shot HSE06": 5.03, "HSE06": 4.91}, {"member": "with its lattice free", "r²SCAN+rVV10": 3.96, "one-shot HSE06": 5.13, "HSE06": 5.01}], "agreement": {"margin": 0.05, "all methods": {"on_each_member's_sign": {"agree": 6, "disagree": 0}, "on_each_pair's_order": {"agree": 13, "disagree": 0, "too_close_to_tell": 2}}, "one-shot HSE06 against r²SCAN+rVV10": {"on_each_member's_sign": {"agree": 6, "disagree": 0}, "on_each_pair's_order": {"agree": 13, "disagree": 0, "too_close_to_tell": 2}, "mean_difference": 1.16, "mean_absolute_difference_as_percent_of_the_mean_size": 29.0, "mean_absolute_difference_in_changes_between_members_as_percent_of_their_mean_size": 4.8}, "HSE06 against r²SCAN+rVV10": {"on_each_member's_sign": {"agree": 6, "disagree": 0}, "on_each_pair's_order": {"agree": 13, "disagree": 0, "too_close_to_tell": 2}, "mean_difference": 1.05, "mean_absolute_difference_as_percent_of_the_mean_size": 26.2, "mean_absolute_difference_in_changes_between_members_as_percent_of_their_mean_size": 5.9}}}, {"quantity": "the crystal's ionisation energy through the film's faces, as their mean, in eV", "methods_and_checks": ["Single points, in VASP unless another code is named, on r²SCAN+rVV10 structures that the learned potential PET-MAD searched, at 0 K with static nuclei. One-shot HSE06 is HSE06's energy and levels on r²SCAN+rVV10's orbitals, without self-consistency. The crystals' ionisation energies in HSE06, one-shot or self-consistent, against 9 from photoemission on oxides and GaN: 7% off on average (our mark is 10%), and 3 are too large in size; the changes between them are 71% off (mark 50%), and 24 of 27 go the right way. This missed our marks. A search with twice the effort, from another seed, found a lower form, by over 0.02 J/m², in 0 of 40 bare films that keep their phase. The largest gain was 0.00 J/m², or 0% of their mean surface energy. The records give the forms so found, but a film with no such start may have missed as much. One-shot gaps are wider than self-consistent ones by 10% in TiO2, 32% in CeO2, and within 5% of them in our other compounds that had both."], "members": [{"member": "at -3% biaxial strain", "r²SCAN+rVV10": 7.69, "one-shot HSE06": 8.44, "HSE06": 8.42}, {"member": "at -1.5% biaxial strain", "r²SCAN+rVV10": 7.72, "one-shot HSE06": 8.46, "HSE06": 8.47}, {"member": "at its crystal's own lattice", "r²SCAN+rVV10": 7.78, "one-shot HSE06": 8.51, "HSE06": 8.52}, {"member": "at +1.5% biaxial strain", "r²SCAN+rVV10": 7.83, "one-shot HSE06": 8.56, "HSE06": 8.58}, {"member": "at +3% biaxial strain", "r²SCAN+rVV10": 7.76, "one-shot HSE06": 8.49, "HSE06": 8.51}, {"member": "with its lattice free", "r²SCAN+rVV10": 7.79, "one-shot HSE06": 8.52, "HSE06": 8.53}], "agreement": {"margin": 0.05, "all methods": {"on_each_member's_sign": {"agree": 6, "disagree": 0}, "on_each_pair's_order": {"agree": 6, "disagree": 0, "too_close_to_tell": 9}}, "one-shot HSE06 against r²SCAN+rVV10": {"on_each_member's_sign": {"agree": 6, "disagree": 0}, "on_each_pair's_order": {"agree": 6, "disagree": 0, "too_close_to_tell": 9}, "mean_difference": 0.735, "mean_absolute_difference_as_percent_of_the_mean_size": 9.5, "mean_absolute_difference_in_changes_between_members_as_percent_of_their_mean_size": 14.0}, "HSE06 against r²SCAN+rVV10": {"on_each_member's_sign": {"agree": 6, "disagree": 0}, "on_each_pair's_order": {"agree": 7, "disagree": 0, "too_close_to_tell": 8}, "mean_difference": 0.743, "mean_absolute_difference_as_percent_of_the_mean_size": 9.6, "mean_absolute_difference_in_changes_between_members_as_percent_of_their_mean_size": 15.1}}}, {"quantity": "the mean surface stress, in N/m", "methods_and_checks": ["Single points, in VASP unless another code is named, on r²SCAN+rVV10 structures that the learned potential PET-MAD searched, at 0 K with static nuclei. One-shot HSE06 is HSE06's energy and levels on r²SCAN+rVV10's orbitals, without self-consistency. It hasn't been checked against measurements. A search with twice the effort, from another seed, found a lower form, by over 0.02 J/m², in 0 of 40 bare films that keep their phase. The largest gain was 0.00 J/m², or 0% of their mean surface energy. The records give the forms so found, but a film with no such start may have missed as much."], "members": [{"member": "at -3% biaxial strain", "r²SCAN+rVV10": 0.37}, {"member": "at -1.5% biaxial strain", "r²SCAN+rVV10": 0.2}, {"member": "at its crystal's own lattice", "r²SCAN+rVV10": 0.04}, {"member": "at +1.5% biaxial strain", "r²SCAN+rVV10": -0.19}, {"member": "at +3% biaxial strain", "r²SCAN+rVV10": -0.39}]}]}